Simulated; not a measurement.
{"formula": "CaEu2AsBr3", "space_group": "P4/mmm", "property": "Bader charges", "method": {"name": "r²SCAN+rVV10, with Bader's analysis of the density", "program": "our DFT code", "known_error": "In our tests on over 100 crystals, our DFT code's and VASP's mean charges of an element differed by 0.01 e in the median, and by about 0.3 e at most, in perchlorates, where our DFT code's match a calculation with all the electrons."}, "notes": ["A Bader charge is not an oxidation state: in a salt it's usually smaller, and in an alloy it also counts how the atoms share the space.", "Our own script averages the atoms' charges, and gives any maximum of the density on a bond between two like atoms of a non-metal or metalloid to those atoms.", "Electrons between the atoms, as in an electride, count as an atom's unless the density has a maximum there.", "The remaining notes are on the crystal's structure and ground state.", "r²SCAN can make the volume of a compound of divalent Eu 5% too small."], "caution": "The crystal's structure or ground state is in some doubt; see the notes after the results.", "structure": {"cell": {"a": 6.041, "c": 6.001}, "sites": [["Ca", "1a", 0, 0, 0], ["Eu", "2e", 0, 0.5, 0.5], ["As", "1b", 0, 0, 0.5], ["Br", "1d", 0.5, 0.5, 0.5], ["Br", "2f", 0, 0.5, 0]], "relaxed_in": "r²SCAN+rVV10", "starting_structure": "a calculated one from the Open Quantum Materials Database"}, "values": {"mean_charges_e": {"Ca": 1.5, "Eu": 1.44, "As": -1.92, "Br": -0.82}, "mean_basin_volumes_Å3": {"Ca": 14.8, "Eu": 20.8, "As": 41.9, "Br": 39.5}}, "ground_state": {"method": "r²SCAN+rVV10", "program": "our DFT code", "energy_above_hull_meV_per_atom": 17, "magnetic_order": "ferromagnetic", "kind_of_order_is_decided_in_this_method": false}, "notes_on_the_results": {"notes": ["The remaining notes are on the crystal's structure and ground state.", "The magnetic order is undecided, since the lowest states are too close to rank with confidence.", "r²SCAN puts europium's filled 4f states too high, which often closes a gap, and then makes its magnetic order unreliable. In that functional the crystal's electrons nearly fill whole bands, so the real one may well be a semiconductor.", "r²SCAN+rVV10 can choose the wrong magnetic order in a metal."]}, "run_times": {"this_property": ["Our DFT code, r²SCAN+rVV10 single point with Bader charges (7 atoms, 392 k-points, spin-polarised): 30 s on 16 vCPUs (Intel Xeon)."]}}